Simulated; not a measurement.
{"formula": "AlNbO4", "space_group": "C2/m", "property": "elastic stiffness", "method": {"name": "r²SCAN, from the stresses under strains of about 1% with the atoms relaxed, at 0 K", "program": "dft", "known_error": "In our tests of r²SCAN on semiconductors and insulators without moments, the bulk modulus was typically 6% from the measured one (167 crystals), and the shear modulus 4%, mostly too high (57)."}, "notes": ["The constants are the independent ones, in Voigt's notation, with x along a and y in the plane of a and b.", "The first three moduli are a polycrystal's, as Hill's means of Reuss's and Voigt's bounds, and they give the sound speeds and the Debye temperature. The hydrostatic bulk modulus is a single crystal's, in the limit of zero pressure. The minimum conductivity is Cahill's estimate of what vibrations alone would carry in the same solid fully disordered, at high temperature, and isn't the crystal's.", "An elastically stable crystal can still have unstable vibrations.", "The remaining notes are on the crystal's structure and ground state.", "A crystal with this formula and space group has been made, but this one began from another, predicted structure, and needn't have the same arrangement of atoms.", "In a wide-gap oxide of Ti, V, Nb, Ta, Mo or W, the gap in r²SCAN is typically 0 to 15% below the measured edge of absorption, by our tests."], "caution": "The crystal's structure or ground state is in some doubt; see the notes after the results.", "values": {"bulk_modulus_GPa": 179, "shear_modulus_GPa": 66.6, "young_modulus_GPa": 178, "poisson_ratio": 0.33, "elastically_stable": true, "elastic_constants_GPa": {"C11": 278, "C12": 124, "C13": 155, "C22": 302, "C23": 105, "C33": 263, "C44": 61.0, "C55": 67.6, "C66": 59.1, "C15": -6.4, "C25": 10.1, "C35": 3.5, "C46": -4.2}, "density_g_per_cm3": 4.31, "hydrostatic_bulk_modulus_GPa": 179, "bulk_modulus_bounds_GPa": [179, 179], "shear_modulus_bounds_GPa": [65.2, 68.1], "universal_anisotropy_index": 0.22, "bulk_over_shear_modulus": 2.69, "young_moduli_along_x_y_z_GPa": [170, 237, 171], "linear_compressibilities_along_x_y_z_per_TPa": [1.54, 1.95, 2.11], "longitudinal_sound_speed_km_per_s": 7.88, "transverse_sound_speed_km_per_s": 3.93, "mean_sound_speed_km_per_s": 4.41, "debye_temperature_K": 577, "minimum_lattice_thermal_conductivity_W_per_m_K": 1.7}, "structure": {"cell": {"a": 11.828, "b": 3.769, "c": 6.611, "beta": 105.91}, "sites": [["Al", "4i", 0.0994, 0, 0.1814], ["Nb", "4i", 0.1905, 0, 0.7521], ["O", "4i", 0.0624, 0, 0.8778], ["O", "4i", 0.1291, 0, 0.4748], ["O", "4i", 0.2659, 0, 0.1721], ["O", "4i", 0.3651, 0, 0.8056]], "relaxed_in": "r²SCAN", "starting_structure": "a calculated one from the Materials Project"}, "ground_state": {"method": "r²SCAN", "program": "dft", "energy_above_hull_meV_per_atom": 51, "magnetic_order": "none"}, "notes_on_the_results": {"notes": ["The remaining notes are on the crystal's structure and ground state.", "The crystal lies 51 meV per atom above another structure of this formula, one from the Materials Project in space group C2/m too but with its atoms arranged differently."]}, "run_times": {"this_property": ["r²SCAN relaxation in a fixed cell for the elastic constants, 9 runs (12 atoms, 128 k-points): from 5 s (2 steps) to 13 s (5 steps) on 16 vCPUs, summing to 82 s."]}}